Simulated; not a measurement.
{"formula": "InGaSe3", "space_group": "C2/m", "property": "effective masses", "method": {"name": "r²SCAN+rVV10 without spin–orbit coupling or phonons, as the bare bands' conductivity masses, averaged over each edge's carriers at 300 K", "program": "The DFT code and BoltzTraP2 26.3.1", "known_error": "In our tests against HSE06 with spin–orbit coupling, r²SCAN's mean masses were 8% off for the electrons of 12 semiconductors and 13% off for the holes of nine, which were mostly too light."}, "notes": ["The layers lie in the ab plane.", "A carrier's mass is the harmonic mean over directions.", "The distance to the next band is the least at one k-point, among the states within 0.1 eV of the edge.", "Spin–orbit coupling on its heavy atoms can change the masses markedly.", "Coordinates of k are in the reciprocal axes of the conventional cell."], "caution": "The crystal's structure or ground state is in some doubt; see the notes after the results.", "structure": {"cell": {"a": 13.216, "b": 3.848, "c": 10.424, "beta": 94.82}, "sites": [["In", "4i", 0.1564, 0, 0.3845], ["Ga", "4i", 0.4219, 0, 0.1975], ["Se", "4i", 0.1457, 0, 0.9085], ["Se", "4i", 0.3595, 0, 0.424], ["Se", "4i", 0.3936, 0, 0.7819]], "relaxed_in": "r²SCAN+rVV10", "starting_structure": "a calculated one from the Alexandria database"}, "values": {"electron_mass_mₑ": 0.16, "electron_masses_by_direction_mₑ": {"at 9° from [101]": 0.23, "across that direction": 0.14}, "electron_mass_within_layers_mₑ": 0.17, "electron_density_of_states_mass_mₑ": 0.16, "effective_density_of_conduction_states_at_300_K_per_cm3": 1.6e+18, "conduction_bottom_at": "Γ", "distance_to_the_next_conduction_band_eV": 0.56, "hole_mass_mₑ": 0.86, "hole_masses_by_direction_mₑ": {"at 7° from [10−1]": 0.36, "at 21° from [101]": 2.2, "along b": 4.8}, "hole_mass_within_layers_mₑ": 0.81, "hole_density_of_states_mass_mₑ": 2.8, "effective_density_of_valence_states_at_300_K_per_cm3": 1.1e+20, "valence_top_at": "near k = (0, 0.23, 0)", "distance_to_the_next_valence_band_eV": 0.27}, "ground_state": {"method": "r²SCAN+rVV10", "program": "dft", "energy_above_hull_meV_per_atom": 81, "magnetic_order": "none"}, "notes_on_the_results": {"notes": ["The remaining notes are on the crystal's structure and ground state.", "The crystal lies 81 meV per atom above another structure of this formula, one from the Materials Project in space group P6_1.", "At its size, the gap in r²SCAN+rVV10 is typically 20 to 40% too narrow, by our tests, and can be under half the real one."]}, "run_times": {"this_property": ["r²SCAN+rVV10 single point with band energies, 6 runs (10 atoms, 96 k-points): from 6 s (bands at 64 k-points) to 41 s (bands at 258 k-points) on 16 vCPUs, summing to 2.1 min.", "r²SCAN+rVV10 single point with band energies (10 atoms, 96 k-points, bands at 1 k-point): 18 s on 4 vCPUs (Intel Xeon).", "BoltzTraP2, band interpolation and Boltzmann transport (10 atoms, 4 bands, 601 irreducible k-points): 30 s on 4 vCPUs (AMD EPYC).", "Together these used 37 vCPU-minutes."]}}